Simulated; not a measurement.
{"formula": "Mg2SiO4", "space_group": "P-3m1", "property": "relaxed structure and formation energy", "method": {"name": "r²SCAN", "program": "dft", "known_error": "On oxides and halides in our tests, it missed measured formation enthalpies by 0.07 eV per atom and volumes by 1% on average. Its competing phases and elements may have used any of our builds. Put on one zero, their energies agreed within 0.13 meV per atom in nine of ten, but about one magnetic run in fifty ended in another state."}, "notes": ["A learned potential took the relaxation's first steps, and DFT finished it. No distortion of lower symmetry was looked for, except any that an order of spins or orbitals brings, so the crystal may be unstable against one.", "The hull is built from a list of measured and predicted phases of these elements, in the same method. Most of those were relaxed by a learned potential and then loosely by DFT, which in a few left the potential's cell as it was.", "A label such as Mg1 counts that element's sites, in the structure's order.", "The formation energy is relative to hcp Mg, diamond Si and O₂ molecules.", "A real form can lie above another if it is made at high pressure or temperature. DFT can also misrank two forms, as r²SCAN puts rutile above anatase, and hcp Co above bcc.", "The gap in r²SCAN is typically 20 to 30% too narrow, by our tests."], "values": {"formation_energy_eV_per_atom": -3.014, "energy_above_hull_meV_per_atom": 66, "cohesive_energy_eV_per_atom": 5.79, "band_gap_eV": 5.62, "gap_is_direct": true, "least_direct_gap_eV": 5.62, "density_g_per_cm3": 3.2, "volume_Å3_per_atom": 10.42, "magnetic_order": "none", "dimensions_of_bonding": 3, "is_polar": false, "nearest_neighbours_Å": {"Si–O": 1.61, "Mg–O": 2.05}, "neighbours": {"Mg1": "6 O at 2.21 Å [MgO₆ octahedron, angles 81 to 99°]", "Mg2": "6 O (2 at 2.05 and 4 at 2.09 Å) [MgO₆ octahedron, angles 76 to 104°]", "Si": "4 O (1 at 1.61 and 3 at 1.65 Å) [SiO₄ tetrahedron, angles 103 to 116°]", "O1": "1 Si at 1.61 Å and 3 Mg at 2.05 Å", "O2": "1 Si at 1.65 Å and 3 Mg (2 at 2.09 and 1 at 2.21 Å)"}, "shortest_distances_of_other_pairs_Å": {"Mg–Si": 2.66, "Mg–Mg": 2.97, "Si–Si": 3.5}, "lowest_mixture_of_other_formulas": [{"formula": "Mg14Si5O24", "space_group": "Pbam", "share_of_atoms": 0.682, "formation_energy_eV_per_atom": -3.043}, {"formula": "MgSiO3", "space_group": "P2_1/c", "share_of_atoms": 0.318, "formation_energy_eV_per_atom": -3.069, "structure_is_from": "the Materials Project"}], "energy_above_that_mixture_meV_per_atom": 38}, "measured": ["Measured on Mg2SiO4 (forsterite, Pnma): band gap 8.7 eV (300 K, normal-incidence specular reflectance).", "Measured on Mg2SiO4 (forsterite, olivine, Pnma): band gap 8.8 eV (approximate).", "Measured on Mg2SiO4 (forsterite, Pnma): band gap 8.4 eV (single crystal).", "Measured on Mg2SiO4 (forsterite, Pnma): band gap 8.8 eV (298 K, approximate value).", "Measured on Mg2SiO4 (forsterite, Pnma): density 3.2 g/cm³.", "Measured on Mg2SiO4 (forsterite, Pnma): density 3.214 g/cm³ (at STP).", "Measured on Mg2SiO4 (olivine, Pnma): density 3.22 g/cm³.", "Measured on Mg2SiO4 (Pnma): formation enthalpy -2174 kJ/mol (298 K).", "Measured on Mg2SiO4 (Pnma): formation enthalpy -2179.4 kJ/mol (298 K).", "Measured on Mg2SiO4 (forsterite, Pnma): formation enthalpy -2174.4 kJ/mol (298 K, assessed for consistency with phase equilibria).", "Measured on Mg2SiO4 (Pnma): volume 10.34 Å³/atom (diffraction).", "Measured on Mg2SiO4 (Pnma): volume 10.37 Å³/atom (diffraction).", "Measured on Mg2SiO4 (Pnma): volume 10.37 Å³/atom (295 K, diffraction)."], "structure": {"cell": {"a": 5.939, "c": 4.777}, "sites": [["Mg", "1a", 0, 0, 0], ["Mg", "3f", 0.5, 0, 0.5], ["Si", "2d", "1/3", "2/3", 0.073], ["O", "2d", "1/3", "2/3", 0.735], ["O", "6i", 0.1884, 0.8116, 0.2232]], "relaxed_in": "r²SCAN", "before_relaxation": {"source": "a calculated one from the Materials Project", "space_group": "P-3m1", "cell": {"a": 6.015, "c": 4.829}, "sites": [["Mg", "1a", 0, 0, 0], ["Mg", "3f", 0.5, 0, 0.5], ["Si", "2d", "1/3", "2/3", 0.0732], ["O", "2d", "1/3", "2/3", 0.7353], ["O", "6i", 0.1887, 0.8113, 0.2232]]}}, "notes_on_the_results": {"notes": ["Through its 6 O, Mg1 shares corners with 12 Mg (Mg–O–Mg 125°) and 6 Si. Through its 6 O, Mg2 shares edges with 4 Mg and 2 Si, and corners with 4 Mg (Mg–O–Mg 125°) and 2 Si. Through its 4 O, Si shares edges with 3 Mg, and corners with 6 Mg.", "The crystal lies 66 meV per atom above another structure of this formula, a measured one (COD 9014297) in space group Pnma. That structure has a formation energy of −3.079 eV per atom and 10.3 Å³ per atom, and is listed with 28 atoms in its primitive cell. On its own mesh of k-points, that structure's gap is 5.7 eV in r²SCAN.", "The relaxed crystal is itself among the listed phases, one from the Materials Project, and the Materials Project or the COD lists a sample in its space group.", "No moments survive from a start with parallel spins.", "The band gap is direct, at Γ."]}, "run_times": {"relaxation_and_ground_state": ["r²SCAN single point, 2 runs (14 atoms): 5 s (80 k-points, spin-polarised) and 8 s (384 k-points) on 4 vCPUs (Intel Xeon 6975P-C).", "r²SCAN relaxation (14 atoms, 80 k-points, 5 steps): 5 s on 4 vCPUs (Intel Xeon 6975P-C).", "r²SCAN single point with band energies (14 atoms, 80 k-points, bands at 68 k-points): 5 s on 16 vCPUs (Intel Xeon).", "r²SCAN single point with band energies (14 atoms, 80 k-points, bands at 3 k-points): 8 s on 4 vCPUs (Intel Xeon Platinum 8488C).", "Together these used 3.1 vCPU-minutes."]}}